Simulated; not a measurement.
{"material": "Ti₂Pd on InP(001)", "family": "metallic compounds on III–V and II–VI semiconductors", "design": {"semiconductor": "InP", "face": "(001)", "contact": "Ti2Pd"}, "name": "Ti₂Pd on InP(001)", "semiconductor": "InP", "semiconductor_face": "(001)", "contact": "Ti2Pd", "contact_structure": "relaxed from COD 1522585", "contact_space_group": "I4/mmm", "spin": "none, so any magnetic order is left out", "terminating_element": null, "segregated_element": null, "method": "Periodic cells of alternating semiconductor and contact, each with two interfaces and its own orientation of the contact, which takes the strain. The learned potential PET-MAD chose each cell's endings and arrangement. Our DFT code then relaxed all but the semiconductor's middle in r²SCAN (PAW, 480 eV). A barrier joins r²SCAN's Fermi level to the bulk's HSE06 band edges through the electrostatic potential in that middle, with spin–orbit coupling in the valence edge. It and the interface energy are means of the cell's two interfaces. The interface energy is against the bulk semiconductor and the strained contact, whose strain energy is the learned potential's, at the chemical potentials given, which are in the middle of any range that is left free, and against the pure element for any added atoms. That with no reservoir has each cell at the potentials that favour it least, of those that the two crystals allow. A relaxation has settled once its forces are under 0.12 eV/Å and the next step promises under 0.03 eV, or once they are under 0.35 eV/Å and two steps have gained under 0.03 eV.", "check_against_measurements": {"summary": "This method failed its comparison with measurements on such contacts. Against 47 published barriers of cleanly laid contacts on III–V crystals, nearly all pure metals and two on an antimony-covered face, it was 0.30 eV off (root mean square), and 0.19 eV too low on average. The difference between two contacts on one crystal was 0.22 eV off, which is worse than the 0.17 eV of predicting none, though the difference between two semiconductors under one metal did beat that. These compounds, the ordered alloys and interface energies are unchecked. So these values are this method's, and aren't known to be a real contact's.", "properties": {}}, "notes": ["every interface is clean and at 0 K; the search lets the outer 3 to 4 Å of each crystal mix, which for a reactive metal can take up most or all of the contact, as that may be only 11 Å thick", "the search is short and can miss the lowest arrangement, and the barriers have no image lowering or band bending", "the k-mesh is shifted to leave out the zone's centre, so states at a band's very edge aren't sampled; a negative barrier means that the Fermi level lies in the band, and its size is rough", "VASP supplied the band edges' small steps from the k-mesh to the true extrema, and the spin–orbit shift"], "caution": "Some of these results are doubtful; see the notes after them.", "electron_barrier_eV": 0.41, "hole_barrier_eV": 0.92, "hse06_band_gap_eV": 1.34, "interface_energy_J_per_m2": -0.54, "interface_energy_with_no_reservoir_J_per_m2": 0.04, "values_are": "means over the cells", "cells_without_a_result": 0, "barrier_standard_error_eV": 0.1, "barrier_standard_error_is": "from the 0.14 eV by which such a contact's cells usually scatter", "chemical_potentials_against_the_elements_eV": {"In": -0.38, "P": -0.38, "Ti": -0.35, "Pd": -0.7}, "cells": [{"contact_face": "(001)", "contact_strains_percent": [-4.8, -4.8], "area_angstrom2": 87.1, "formula": "In40P48Pd30Ti69", "electron_barrier_eV": 0.47, "hole_barrier_eV": 0.87, "interface_energy_J_per_m2": -0.61, "k_mesh": [4, 4, 1], "largest_force_eV_per_angstrom": 0.09, "relaxation_settled": true, "thickest_mixed_layer_angstrom": 3.4, "contact_atoms": 99, "contact_atoms_over_3.6_angstrom_from_the_semiconductors": 56, "structure_from_the_learned_potential": {"lattice_angstrom": [[4.174, 8.349, 0.0], [-8.349, 4.174, 0.0], [-0.329, -1.145, 42.825]], "species": ["Pd", "Pd", "Pd", "Pd", "Pd", "Pd", "Pd", "Pd", "Pd", "Pd", "Ti", "Ti", "P", "Ti", "Ti", "Ti", "Ti", "Ti", "Ti", "Ti", "P", "P", "P", "P", "P", "P", "In", "In", "In", "In", "In", "P", "P", "P", "P", "P", "In", "In", "In", "In", "In", "P", "P", "P", "P", "P", "In", "In", "In", "In", "In", "P", "P", "P", "P", "P", "In", "In", "In", "In", "In", "P", "P", "P", "P", "P", "In", "In", "In", "In", "In", "P", "P", "P", "P", "P", "In", "In", "In", "In", "In", "P", "P", "P", "P", "P", "In", "In", "In", "In", "In", "P", "P", "P", "P", "In", "P", "Ti", "In", "In", "In", "In", "P", "Ti", "Ti", "Ti", "Ti", "P", "Ti", "Ti", "Ti", "Ti", "Ti", "P", "P", "P", "P", "Ti", "Ti", "Ti", "Ti", "Ti", "Ti", "Ti", "Ti", "Ti", "Ti", "Pd", "Pd", "Pd", "Pd", "Pd", "Pd", "Pd", "Pd", "Pd", "Pd", "Ti", "Ti", "Ti", "Ti", "Ti", "Ti", "Ti", "Ti", "Ti", "Ti", "Ti", "Ti", "Ti", "Ti", "Ti", "Ti", "Ti", "Ti", "Ti", "Ti", "Pd", "Pd", "Pd", "Pd", "Pd", "Pd", "Pd", "Pd", "Pd", "Pd", "Ti", "Ti", "Ti", "Ti", "Ti", "Ti", "Ti", "Ti", "Ti", "Ti", "Ti", "Ti", "Ti", "Ti", "Ti", "Ti", "Ti", "Ti", "Ti", "Ti"], "cartesian_positions_angstrom": [[-4.144, 2.175, -15.214], [-3.75, 5.047, -15.15], [-3.245, 8.071, -15.04], [2.512, 7.153, -15.095], [-6.634, 5.481, -15.135], [-1.293, 1.728, -15.124], [-2.844, 10.956, -15.118], [-6.226, 8.395, -14.988], [-0.871, 4.568, -14.987], [-0.327, 7.634, -14.938], [0.871, 5.823, -13.292], [-4.952, 6.664, -13.348], [-0.002, 0.05, -13.343], [-1.349, 9.531, -13.21], [-2.924, 3.292, -13.168], [-2.089, 6.31, -13.021], [1.754, 8.783, -12.943], [-4.543, 10.166, -12.878], [0.356, 2.458, -12.876], [-5.953, 3.961, -12.83], [-3.266, 8.271, -12.587], [-0.904, 4.369, -12.502], [-0.213, 7.609, -12.291], [-6.224, 8.316, -12.32], [-3.988, 5.141, -11.882], [-4.18, 2.135, -11.504], [-1.556, 2.116, -10.446], [-2.667, 10.413, -10.439], [2.573, 6.327, -10.333], [-6.746, 6.234, -10.32], [-2.102, 6.234, -10.2], [-6.289, 4.127, -8.912], [2.101, 8.405, -8.903], [-2.161, 8.401, -8.856], [2.094, 4.193, -8.871], [-2.004, 4.104, -8.824], [-0.013, 8.398, -7.447], [-4.175, 4.126, -7.451], [-4.213, 8.309, -7.34], [-0.006, 0.0, -7.363], [0.053, 4.208, -7.331], [-4.176, 2.087, -5.915], [-4.177, 6.201, -5.918], [-4.178, 10.425, -5.9], [0.009, 2.091, -5.895], [0.005, 6.32, -5.917], [2.087, 6.262, -4.428], [-2.087, 2.087, -4.428], [-2.087, 6.262, -4.428], [-2.087, 10.436, -4.428], [-6.262, 6.262, -4.428], [2.087, 8.349, -2.952], [-2.087, 4.174, -2.952], [-2.087, 8.349, -2.952], [-6.262, 4.174, -2.952], [2.087, 4.174, -2.952], [-4.174, 8.349, -1.476], [0.0, 0.0, -1.476], [0.0, 4.174, -1.476], [0.0, 8.349, -1.476], [-4.174, 4.174, -1.476], [-4.174, 10.436, 0.0], [0.0, 2.087, 0.0], [0.0, 6.262, 0.0], [-4.174, 2.087, 0.0], [-4.174, 6.262, 0.0], [-2.087, 6.262, 1.476], [-2.087, 10.436, 1.476], [-6.262, 6.262, 1.476], [2.087, 6.262, 1.476], [-2.087, 2.087, 1.476], [-2.087, 8.349, 2.952], [-6.262, 4.174, 2.952], [2.087, 4.174, 2.952], [2.087, 8.349, 2.952], [-2.087, 4.174, 2.952], [0.0, 4.174, 4.428], [0.0, 8.349, 4.428], [-4.174, 4.174, 4.428], [-4.174, 8.349, 4.428], [0.0, 0.0, 4.428], [-0.056, 6.256, 5.954], [-3.998, 2.072, 5.944], [-4.206, 6.273, 5.826], [-4.129, 10.439, 5.868], [-0.119, 2.079, 5.965], [-6.308, 6.221, 7.273], [2.117, 6.262, 7.329], [-2.061, 1.907, 7.708], [-2.192, 6.193, 7.432], [-1.976, 10.384, 7.26], [-6.159, 8.326, 8.704], [-6.039, 4.091, 8.731], [-2.034, 8.369, 8.802], [2.411, 8.062, 9.186], [-3.829, 5.202, 9.611], [-1.86, 3.276, 9.958], [-7.898, 4.048, 10.286], [-4.168, 8.756, 10.299], [-0.058, 8.099, 10.409], [0.409, 4.646, 10.447], [-1.475, 10.878, 11.282], [-6.841, 6.042, 11.252], [-0.858, 2.06, 11.874], [2.397, 7.388, 11.85], [-2.494, 4.514, 11.995], [-4.572, 6.25, 12.402], [-2.296, 7.052, 12.699], [-0.051, 6.154, 12.881], [-3.582, 9.569, 12.99], [0.046, 9.251, 13.068], [-7.212, 4.391, 13.102], [1.568, 3.389, 13.147], [-0.841, 3.822, 13.614], [-4.415, 3.987, 13.447], [2.281, 5.73, 13.654], [2.64, 8.959, 13.687], [-2.488, 5.383, 14.726], [-2.73, 2.558, 14.772], [1.035, 7.615, 14.973], [-4.525, 11.326, 15.001], [0.051, 1.948, 15.044], [-1.905, 8.038, 14.903], [-1.64, 10.868, 14.885], [-5.474, 5.629, 15.038], [-4.848, 8.369, 15.12], [0.6, 4.827, 15.298], [-3.192, 9.737, 16.83], [-3.612, 6.81, 16.86], [-4.066, 3.945, 16.77], [-0.252, 9.397, 16.622], [2.248, 6.034, 17.0], [-6.558, 7.26, 16.996], [-7.006, 4.289, 16.687], [-0.749, 6.461, 16.899], [-1.197, 3.544, 16.9], [2.618, 8.973, 16.817], [-1.927, 8.153, 18.604], [-2.425, 5.18, 18.644], [-2.865, 2.252, 18.581], [0.936, 7.753, 18.588], [-4.843, 8.512, 18.648], [-5.333, 5.528, 18.617], [-1.539, 11.014, 18.566], [0.507, 4.781, 18.656], [0.092, 1.806, 18.612], [-4.42, 11.478, 18.6], [-3.185, 9.798, 20.524], [-3.635, 6.853, 20.492], [-4.091, 3.891, 20.529], [-0.296, 9.379, 20.56], [2.224, 6.061, 20.468], [-6.571, 7.248, 20.466], [-6.987, 4.317, 20.548], [-0.712, 6.479, 20.496], [-1.176, 3.488, 20.49], [2.599, 8.944, 20.516], [-4.488, 11.441, 22.348], [-4.904, 8.523, 22.224], [-5.316, 5.611, 22.281], [-1.562, 11.035, 22.421], [0.958, 7.678, 22.351], [0.538, 4.766, 22.191], [0.114, 1.854, 22.279], [-1.983, 8.102, 22.333], [-2.394, 5.188, 22.231], [-2.801, 2.269, 22.385], [-3.277, 9.747, 24.114], [-3.655, 6.844, 24.109], [-4.026, 3.986, 24.114], [-0.308, 9.337, 24.103], [2.176, 5.965, 24.12], [-6.563, 7.292, 24.087], [-6.986, 4.391, 24.125], [-0.737, 6.382, 24.071], [-1.103, 3.546, 24.087], [2.642, 8.939, 24.114], [-4.496, 11.446, 25.974], [-4.918, 8.485, 26.045], [-5.304, 5.62, 26.028], [-1.549, 11.028, 25.919], [0.909, 7.657, 25.955], [0.51, 4.755, 26.068], [0.129, 1.891, 26.024], [-1.982, 8.088, 25.981], [-2.353, 5.194, 26.092], [-2.771, 2.263, 25.948]]}, "structure_relaxed_in_r2scan": {"lattice_angstrom": [[4.174, 8.349, 0.0], [-8.349, 4.174, 0.0], [-0.32, -1.132, 42.791]], "species": ["Pd", "Pd", "Pd", "Pd", "Pd", "Pd", "Pd", "Pd", "Pd", "Pd", "Ti", "Ti", "P", "Ti", "Ti", "Ti", "Ti", "Ti", "Ti", "Ti", "P", "P", "P", "P", "P", "P", "In", "In", "In", "In", "In", "P", "P", "P", "P", "P", "In", "In", "In", "In", "In", "P", "P", "P", "P", "P", "In", "In", "In", "In", "In", "P", "P", "P", "P", "P", "In", "In", "In", "In", "In", "P", "P", "P", "P", "P", "In", "In", "In", "In", "In", "P", "P", "P", "P", "P", "In", "In", "In", "In", "In", "P", "P", "P", "P", "P", "In", "In", "In", "In", "In", "P", "P", "P", "P", "In", "P", "Ti", "In", "In", "In", "In", "P", "Ti", "Ti", "Ti", "Ti", "P", "Ti", "Ti", "Ti", "Ti", "Ti", "P", "P", "P", "P", "Ti", "Ti", "Ti", "Ti", "Ti", "Ti", "Ti", "Ti", "Ti", "Ti", "Pd", "Pd", "Pd", "Pd", "Pd", "Pd", "Pd", "Pd", "Pd", "Pd", "Ti", "Ti", "Ti", "Ti", "Ti", "Ti", "Ti", "Ti", "Ti", "Ti", "Ti", "Ti", "Ti", "Ti", "Ti", "Ti", "Ti", "Ti", "Ti", "Ti", "Pd", "Pd", "Pd", "Pd", "Pd", "Pd", "Pd", "Pd", "Pd", "Pd", "Ti", "Ti", "Ti", "Ti", "Ti", "Ti", "Ti", "Ti", "Ti", "Ti", "Ti", "Ti", "Ti", "Ti", "Ti", "Ti", "Ti", "Ti", "Ti", "Ti"], "cartesian_positions_angstrom": [[-4.161, 2.174, -15.172], [-3.757, 4.992, -15.169], [-3.261, 8.035, -15.183], [2.536, 7.131, -15.114], [-6.683, 5.462, -15.156], [-1.303, 1.73, -15.134], [-2.855, 10.931, -15.153], [-6.228, 8.365, -14.988], [-0.865, 4.577, -15.058], [-0.313, 7.646, -14.968], [0.9, 5.845, -13.215], [-4.945, 6.511, -13.374], [0.007, 0.095, -13.383], [-1.389, 9.582, -13.141], [-3.003, 3.339, -13.091], [-2.093, 6.346, -12.981], [1.808, 8.775, -12.894], [-4.543, 10.302, -12.843], [0.361, 2.436, -12.831], [-6.006, 3.998, -12.76], [-3.34, 8.29, -12.821], [-0.918, 4.374, -12.621], [-0.213, 7.677, -12.372], [-6.149, 8.281, -12.464], [-4.002, 5.157, -11.724], [-4.201, 2.136, -11.422], [-1.518, 2.146, -10.454], [-2.721, 10.415, -10.426], [2.517, 6.35, -10.339], [-6.651, 6.209, -10.342], [-2.046, 6.252, -10.159], [-6.307, 4.115, -8.891], [2.107, 8.43, -8.9], [-2.165, 8.42, -8.839], [2.099, 4.187, -8.897], [-1.979, 4.104, -8.806], [-0.013, 8.408, -7.438], [-4.163, 4.121, -7.454], [-4.219, 8.307, -7.339], [-0.013, -0.0, -7.352], [0.076, 4.206, -7.327], [-4.175, 2.092, -5.904], [-4.179, 6.2, -5.917], [-4.183, 10.423, -5.893], [0.01, 2.093, -5.886], [0.006, 6.322, -5.916], [2.087, 6.262, -4.428], [-2.087, 2.087, -4.428], [-2.087, 6.262, -4.428], [-2.087, 10.436, -4.428], [-6.262, 6.262, -4.428], [2.087, 8.349, -2.952], [-2.087, 4.174, -2.952], [-2.087, 8.349, -2.952], [-6.262, 4.174, -2.952], [2.087, 4.174, -2.952], [-4.174, 8.349, -1.476], [0.0, 0.0, -1.476], [0.0, 4.174, -1.476], [0.0, 8.349, -1.476], [-4.174, 4.174, -1.476], [-4.174, 10.436, 0.0], [0.0, 2.087, 0.0], [0.0, 6.262, 0.0], [-4.174, 2.087, 0.0], [-4.174, 6.262, 0.0], [-2.087, 6.262, 1.476], [-2.087, 10.436, 1.476], [-6.262, 6.262, 1.476], [2.087, 6.262, 1.476], [-2.087, 2.087, 1.476], [-2.087, 8.349, 2.952], [-6.262, 4.174, 2.952], [2.087, 4.174, 2.952], [2.087, 8.349, 2.952], [-2.087, 4.174, 2.952], [0.0, 4.174, 4.428], [0.0, 8.349, 4.428], [-4.174, 4.174, 4.428], [-4.174, 8.349, 4.428], [0.0, 0.0, 4.428], [-0.053, 6.262, 5.953], [-4.007, 2.072, 5.943], [-4.216, 6.281, 5.819], [-4.138, 10.438, 5.878], [-0.12, 2.078, 5.952], [-6.317, 6.236, 7.264], [2.116, 6.244, 7.344], [-2.047, 1.892, 7.692], [-2.206, 6.237, 7.419], [-1.984, 10.383, 7.262], [-6.226, 8.318, 8.728], [-6.011, 4.106, 8.722], [-2.071, 8.397, 8.83], [2.418, 8.064, 9.195], [-3.761, 5.192, 9.556], [-1.884, 3.22, 9.976], [-7.861, 4.04, 10.276], [-4.264, 8.739, 10.346], [-0.064, 8.188, 10.398], [0.34, 4.671, 10.455], [-1.454, 10.896, 11.292], [-6.843, 6.013, 11.253], [-0.851, 2.031, 11.854], [2.383, 7.346, 11.802], [-2.446, 4.55, 11.965], [-4.558, 6.265, 12.427], [-2.272, 7.057, 12.67], [-0.05, 6.164, 12.889], [-3.566, 9.542, 12.974], [0.05, 9.224, 13.061], [-7.153, 4.402, 13.134], [1.573, 3.419, 13.11], [-0.838, 3.797, 13.611], [-4.388, 4.014, 13.48], [2.288, 5.745, 13.676], [2.622, 8.942, 13.657], [-2.468, 5.371, 14.736], [-2.729, 2.519, 14.791], [1.045, 7.627, 15.012], [-4.522, 11.336, 15.006], [0.051, 1.908, 15.042], [-1.874, 8.038, 14.874], [-1.617, 10.884, 14.925], [-5.455, 5.625, 15.07], [-4.805, 8.354, 15.092], [0.598, 4.817, 15.308], [-3.162, 9.732, 16.849], [-3.599, 6.807, 16.886], [-4.045, 3.934, 16.836], [-0.254, 9.407, 16.661], [2.256, 6.035, 17.005], [-6.559, 7.205, 17.009], [-7.018, 4.26, 16.693], [-0.756, 6.478, 16.919], [-1.215, 3.529, 16.897], [2.604, 8.982, 16.866], [-1.925, 8.147, 18.642], [-2.402, 5.172, 18.657], [-2.844, 2.248, 18.651], [0.943, 7.735, 18.634], [-4.852, 8.51, 18.631], [-5.326, 5.535, 18.62], [-1.535, 11.013, 18.639], [0.515, 4.762, 18.64], [0.096, 1.806, 18.659], [-4.425, 11.469, 18.64], [-3.212, 9.777, 20.528], [-3.64, 6.848, 20.478], [-4.073, 3.919, 20.539], [-0.3, 9.364, 20.583], [2.217, 6.025, 20.472], [-6.552, 7.259, 20.47], [-6.967, 4.333, 20.574], [-0.707, 6.448, 20.5], [-1.144, 3.5, 20.514], [2.615, 8.929, 20.545], [-4.485, 11.427, 22.336], [-4.898, 8.508, 22.248], [-5.293, 5.62, 22.34], [-1.556, 11.035, 22.388], [0.954, 7.659, 22.336], [0.545, 4.758, 22.254], [0.126, 1.858, 22.271], [-1.989, 8.087, 22.331], [-2.382, 5.192, 22.226], [-2.79, 2.274, 22.363], [-3.267, 9.746, 24.113], [-3.632, 6.846, 24.182], [-4.014, 3.979, 24.117], [-0.3, 9.339, 24.067], [2.189, 5.984, 24.133], [-6.559, 7.288, 24.112], [-6.994, 4.372, 24.102], [-0.734, 6.386, 24.1], [-1.107, 3.537, 24.134], [2.645, 8.943, 24.099], [-4.494, 11.447, 25.956], [-4.911, 8.508, 26.024], [-5.318, 5.588, 25.984], [-1.551, 11.021, 25.894], [0.936, 7.686, 25.941], [0.535, 4.768, 26.051], [0.128, 1.863, 26.007], [-1.942, 8.116, 25.96], [-2.354, 5.181, 26.097], [-2.798, 2.244, 25.918]]}}, {"contact_face": "(001)", "contact_strains_percent": [0.3, 0.3], "area_angstrom2": 87.1, "formula": "In40P49Pd27Ti63", "electron_barrier_eV": 0.35, "hole_barrier_eV": 0.98, "interface_energy_J_per_m2": -0.48, "rough_electron_barriers_at_the_semiconductors_upper_and_lower_faces_from_the_field_in_its_middle_eV": [0.23, 0.47], "k_mesh": [4, 4, 1], "largest_force_eV_per_angstrom": 0.031, "relaxation_settled": true, "thickest_mixed_layer_angstrom": 2.5, "contact_atoms": 90, "contact_atoms_over_3.6_angstrom_from_the_semiconductors": 55, "structure_from_the_learned_potential": {"lattice_angstrom": [[4.174, 8.349, 0.0], [-8.349, 4.174, 0.0], [-3.45, -2.0, 41.535]], "species": ["Ti", "Ti", "Ti", "Ti", "Ti", "Ti", "Ti", "Ti", "Ti", "Pd", "Pd", "Pd", "Pd", "Pd", "Pd", "Pd", "Pd", "Pd", "P", "Ti", "Ti", "Ti", "Ti", "Ti", "Ti", "Ti", "P", "Ti", "P", "P", "P", "P", "P", "Ti", "In", "In", "In", "In", "In", "P", "P", "P", "P", "P", "In", "In", "In", "In", "In", "P", "P", "P", "P", "P", "In", "In", "In", "In", "In", "P", "P", "P", "P", "P", "In", "In", "In", "In", "In", "P", "P", "P", "P", "P", "In", "In", "In", "In", "In", "P", "P", "P", "P", "P", "In", "In", "In", "In", "In", "P", "P", "P", "P", "P", "In", "In", "In", "In", "In", "P", "P", "P", "P", "P", "In", "In", "In", "In", "In", "P", "P", "P", "P", "P", "P", "P", "Ti", "Ti", "Ti", "Ti", "Ti", "Ti", "Ti", "Ti", "Ti", "Ti", "Ti", "Ti", "Ti", "Ti", "Ti", "Ti", "Ti", "Ti", "Pd", "Pd", "Pd", "Pd", "Pd", "Pd", "Pd", "Pd", "Pd", "Ti", "Ti", "Ti", "Ti", "Ti", "Ti", "Ti", "Ti", "Ti", "Ti", "Ti", "Ti", "Ti", "Ti", "Ti", "Ti", "Ti", "Ti", "Pd", "Pd", "Pd", "Pd", "Pd", "Pd", "Pd", "Pd", "Pd", "Ti", "Ti", "Ti", "Ti", "Ti", "Ti", "Ti", "Ti", "Ti"], "cartesian_positions_angstrom": [[-1.149, 6.843, -16.728], [0.261, 9.67, -16.704], [-3.966, 8.31, -16.727], [-5.394, 5.472, -16.722], [0.28, 2.636, -16.691], [1.657, 5.488, -16.676], [-2.598, 11.099, -16.692], [3.085, 8.258, -16.666], [-2.537, 4.096, -16.641], [-1.864, 8.959, -15.313], [-3.343, 6.33, -15.305], [-4.784, 3.392, -15.249], [0.934, 7.575, -15.226], [-0.289, 4.755, -15.174], [-6.01, 7.562, -15.171], [-1.719, 1.888, -15.148], [-4.648, 10.359, -15.041], [-7.416, 4.775, -14.789], [-2.502, 4.027, -13.843], [-1.516, 6.311, -13.313], [2.965, 8.245, -13.278], [-2.451, 10.956, -13.272], [-4.812, 5.288, -13.253], [-3.918, 8.232, -13.168], [-3.617, 1.863, -13.102], [1.616, 5.534, -13.077], [-1.518, 8.774, -13.011], [-0.302, 2.916, -12.98], [0.636, 7.724, -12.874], [-6.211, 7.307, -12.796], [-4.525, 10.431, -12.054], [-5.023, 3.362, -11.703], [-3.333, 6.569, -11.582], [-2.902, 4.295, -11.335], [-0.313, 5.215, -10.963], [-1.605, 1.718, -10.648], [-6.977, 6.285, -10.372], [-2.485, 10.483, -10.038], [2.192, 6.151, -9.981], [-2.002, 3.998, -9.058], [-2.083, 8.202, -9.066], [-6.394, 4.321, -8.778], [2.12, 8.359, -8.794], [-6.169, 8.139, -8.726], [-0.109, 8.43, -7.474], [-4.147, 4.193, -7.489], [-3.998, 8.258, -7.388], [-0.041, 0.014, -7.225], [0.028, 4.193, -7.359], [-4.169, 2.128, -5.943], [-4.143, 6.204, -5.901], [-4.172, 10.37, -5.9], [-0.017, 2.133, -5.852], [-0.014, 6.322, -5.95], [2.087, 6.262, -4.428], [-2.087, 2.087, -4.428], [-2.087, 6.262, -4.428], [-2.087, 10.436, -4.428], [-6.262, 6.262, -4.428], [2.087, 8.349, -2.952], [-2.087, 4.174, -2.952], [-2.087, 8.349, -2.952], [-6.262, 4.174, -2.952], [2.087, 4.174, -2.952], [-4.174, 8.349, -1.476], [0.0, 0.0, -1.476], [0.0, 4.174, -1.476], [0.0, 8.349, -1.476], [-4.174, 4.174, -1.476], [-4.174, 10.436, 0.0], [0.0, 2.087, 0.0], [0.0, 6.262, 0.0], [-4.174, 2.087, 0.0], [-4.174, 6.262, 0.0], [-2.087, 6.262, 1.476], [-2.087, 10.436, 1.476], [-6.262, 6.262, 1.476], [2.087, 6.262, 1.476], [-2.087, 2.087, 1.476], [-2.087, 8.349, 2.952], [-6.262, 4.174, 2.952], [2.087, 4.174, 2.952], [2.087, 8.349, 2.952], [-2.087, 4.174, 2.952], [0.0, 4.174, 4.428], [0.0, 8.349, 4.428], [-4.174, 4.174, 4.428], [-4.174, 8.349, 4.428], [0.0, 0.0, 4.428], [-0.024, 6.258, 5.895], [-4.125, 2.095, 5.913], [-4.228, 6.25, 5.91], [-4.12, 10.445, 5.915], [-0.021, 2.082, 5.942], [-6.292, 6.196, 7.428], [2.092, 6.28, 7.299], [-2.089, 2.091, 7.461], [-2.133, 6.19, 7.341], [-2.007, 10.541, 7.391], [-2.072, 8.343, 8.719], [2.075, 4.192, 8.782], [-2.238, 4.193, 8.949], [2.182, 8.285, 8.909], [-6.305, 4.186, 9.028], [-4.153, 8.993, 10.076], [-0.012, 8.085, 10.162], [-0.033, 4.214, 10.26], [-4.193, 12.024, 10.631], [-4.293, 4.454, 10.707], [-7.348, 6.157, 12.225], [-0.436, 6.258, 12.219], [-1.723, 10.587, 12.23], [-3.227, 7.643, 12.253], [1.02, 9.127, 12.366], [-1.84, 3.392, 12.416], [2.328, 4.867, 12.373], [-3.915, 9.904, 12.856], [0.266, 4.147, 13.157], [-1.13, 8.39, 13.134], [-2.573, 5.542, 13.182], [-5.279, 6.882, 13.178], [-1.054, 1.295, 13.28], [1.691, 6.98, 13.258], [-3.921, 2.875, 13.333], [-6.667, 4.188, 13.368], [-3.232, 7.725, 14.844], [-1.883, 10.433, 14.898], [-0.444, 6.29, 14.87], [1.0, 2.079, 14.942], [2.421, 4.905, 14.899], [-1.808, 3.499, 14.967], [0.955, 9.018, 14.941], [3.769, 7.595, 15.047], [-4.592, 4.913, 15.107], [-3.886, 9.703, 16.666], [-1.157, 8.356, 16.522], [1.613, 6.928, 16.538], [-5.28, 7.062, 16.554], [-2.454, 5.663, 16.529], [0.304, 4.214, 16.51], [-6.702, 4.147, 16.595], [-3.927, 2.724, 16.546], [-1.116, 1.404, 16.548], [-1.812, 10.43, 18.188], [0.964, 9.033, 18.167], [3.73, 7.65, 18.194], [-3.2, 7.649, 18.205], [-0.427, 6.27, 18.186], [2.348, 4.885, 18.208], [-4.588, 4.884, 18.16], [-1.819, 3.501, 18.137], [0.972, 2.106, 18.158], [-3.897, 9.747, 19.899], [-1.12, 8.359, 19.888], [1.652, 6.965, 19.892], [-5.293, 6.948, 19.884], [-2.522, 5.562, 19.877], [0.258, 4.175, 19.883], [-6.678, 4.186, 19.86], [-3.901, 2.796, 19.852], [-1.122, 1.411, 19.86], [2.379, 4.851, 21.489], [-3.195, 7.656, 21.516], [-0.473, 6.28, 21.492], [0.971, 2.08, 21.505], [-4.595, 4.857, 21.518], [-1.849, 3.485, 21.506], [3.773, 7.681, 21.486], [-1.796, 10.453, 21.496], [0.957, 9.088, 21.487], [-3.898, 9.751, 23.12], [-1.108, 8.361, 23.143], [1.654, 6.963, 23.037], [-5.29, 6.964, 23.127], [-2.51, 5.572, 23.15], [0.261, 4.193, 23.068], [-6.694, 4.167, 23.123], [-3.903, 2.766, 23.147], [-1.133, 1.396, 23.112]]}, "structure_relaxed_in_r2scan": {"lattice_angstrom": [[4.174, 8.349, 0.0], [-8.349, 4.174, 0.0], [-3.481, -2.012, 41.596]], "species": ["Ti", "Ti", "Ti", "Ti", "Ti", "Ti", "Ti", "Ti", "Ti", "Pd", "Pd", "Pd", "Pd", "Pd", "Pd", "Pd", "Pd", "Pd", "P", "Ti", "Ti", "Ti", "Ti", "Ti", "Ti", "Ti", "P", "Ti", "P", "P", "P", "P", "P", "Ti", "In", "In", "In", "In", "In", "P", "P", "P", "P", "P", "In", "In", "In", "In", "In", "P", "P", "P", "P", "P", "In", "In", "In", "In", "In", "P", "P", "P", "P", "P", "In", "In", "In", "In", "In", "P", "P", "P", "P", "P", "In", "In", "In", "In", "In", "P", "P", "P", "P", "P", "In", "In", "In", "In", "In", "P", "P", "P", "P", "P", "In", "In", "In", "In", "In", "P", "P", "P", "P", "P", "In", "In", "In", "In", "In", "P", "P", "P", "P", "P", "P", "P", "Ti", "Ti", "Ti", "Ti", "Ti", "Ti", "Ti", "Ti", "Ti", "Ti", "Ti", "Ti", "Ti", "Ti", "Ti", "Ti", "Ti", "Ti", "Pd", "Pd", "Pd", "Pd", "Pd", "Pd", "Pd", "Pd", "Pd", "Ti", "Ti", "Ti", "Ti", "Ti", "Ti", "Ti", "Ti", "Ti", "Ti", "Ti", "Ti", "Ti", "Ti", "Ti", "Ti", "Ti", "Ti", "Pd", "Pd", "Pd", "Pd", "Pd", "Pd", "Pd", "Pd", "Pd", "Ti", "Ti", "Ti", "Ti", "Ti", "Ti", "Ti", "Ti", "Ti"], "cartesian_positions_angstrom": [[-1.129, 6.885, -16.775], [0.274, 9.689, -16.742], [-3.949, 8.314, -16.762], [-5.348, 5.502, -16.754], [0.275, 2.692, -16.726], [1.654, 5.508, -16.718], [-2.569, 11.132, -16.716], [3.085, 8.298, -16.702], [-2.53, 4.109, -16.665], [-1.862, 8.998, -15.37], [-3.283, 6.331, -15.296], [-4.733, 3.429, -15.256], [0.951, 7.589, -15.254], [-0.346, 4.82, -15.213], [-6.003, 7.58, -15.25], [-1.71, 1.925, -15.149], [-4.652, 10.364, -15.132], [-7.414, 4.85, -14.912], [-2.457, 4.067, -13.801], [-1.493, 6.304, -13.232], [3.039, 8.297, -13.298], [-2.411, 11.024, -13.268], [-4.778, 5.302, -13.151], [-3.882, 8.273, -13.171], [-3.58, 1.929, -13.091], [1.668, 5.572, -13.077], [-1.481, 8.807, -13.131], [-0.263, 2.872, -12.939], [0.674, 7.762, -12.91], [-6.179, 7.343, -12.93], [-4.473, 10.475, -12.034], [-4.98, 3.363, -11.648], [-3.307, 6.577, -11.55], [-2.84, 4.285, -11.263], [-0.184, 5.028, -10.988], [-1.617, 1.684, -10.703], [-6.927, 6.186, -10.459], [-2.516, 10.438, -10.021], [2.226, 6.137, -9.988], [-2.013, 3.999, -9.004], [-2.075, 8.162, -9.061], [-6.396, 4.282, -8.775], [2.101, 8.357, -8.826], [-6.159, 8.093, -8.772], [-0.119, 8.436, -7.463], [-4.144, 4.209, -7.472], [-3.998, 8.258, -7.39], [-0.056, 0.011, -7.245], [0.044, 4.169, -7.372], [-4.172, 2.131, -5.93], [-4.154, 6.217, -5.884], [-4.178, 10.375, -5.9], [-0.015, 2.123, -5.85], [-0.008, 6.309, -5.955], [2.087, 6.262, -4.428], [-2.087, 2.087, -4.428], [-2.087, 6.262, -4.428], [-2.087, 10.436, -4.428], [-6.262, 6.262, -4.428], [2.087, 8.349, -2.952], [-2.087, 4.174, -2.952], [-2.087, 8.349, -2.952], [-6.262, 4.174, -2.952], [2.087, 4.174, -2.952], [-4.174, 8.349, -1.476], [0.0, 0.0, -1.476], [0.0, 4.174, -1.476], [0.0, 8.349, -1.476], [-4.174, 4.174, -1.476], [-4.174, 10.436, 0.0], [0.0, 2.087, 0.0], [0.0, 6.262, 0.0], [-4.174, 2.087, 0.0], [-4.174, 6.262, 0.0], [-2.087, 6.262, 1.476], [-2.087, 10.436, 1.476], [-6.262, 6.262, 1.476], [2.087, 6.262, 1.476], [-2.087, 2.087, 1.476], [-2.087, 8.349, 2.952], [-6.262, 4.174, 2.952], [2.087, 4.174, 2.952], [2.087, 8.349, 2.952], [-2.087, 4.174, 2.952], [0.0, 4.174, 4.428], [0.0, 8.349, 4.428], [-4.174, 4.174, 4.428], [-4.174, 8.349, 4.428], [0.0, 0.0, 4.428], [-0.016, 6.256, 5.887], [-4.12, 2.095, 5.9], [-4.224, 6.249, 5.913], [-4.113, 10.439, 5.912], [-0.016, 2.084, 5.93], [-6.298, 6.188, 7.433], [2.098, 6.26, 7.302], [-2.085, 2.085, 7.45], [-2.119, 6.181, 7.34], [-1.991, 10.532, 7.393], [-2.056, 8.336, 8.716], [2.085, 4.179, 8.808], [-2.229, 4.181, 8.947], [2.179, 8.276, 8.881], [-6.314, 4.175, 9.026], [-4.128, 9.011, 10.067], [-0.005, 8.068, 10.143], [-0.024, 4.184, 10.258], [-4.225, 11.97, 10.603], [-4.312, 4.499, 10.675], [-7.354, 6.211, 12.077], [-0.448, 6.269, 12.161], [-1.742, 10.606, 12.131], [-3.253, 7.659, 12.201], [0.99, 9.135, 12.321], [-1.848, 3.412, 12.376], [2.301, 4.906, 12.376], [-3.933, 9.958, 12.867], [0.247, 4.178, 13.225], [-1.156, 8.405, 13.164], [-2.607, 5.559, 13.163], [-5.313, 6.909, 13.181], [-1.054, 1.287, 13.215], [1.671, 7.01, 13.269], [-3.955, 2.907, 13.302], [-6.699, 4.218, 13.298], [-3.251, 7.737, 14.816], [-1.889, 10.458, 14.848], [-0.477, 6.308, 14.875], [0.967, 2.093, 14.892], [2.387, 4.908, 14.917], [-1.827, 3.501, 14.934], [0.93, 9.063, 14.918], [3.758, 7.629, 15.048], [-4.618, 4.932, 15.094], [-3.904, 9.725, 16.6], [-1.163, 8.364, 16.498], [1.597, 6.973, 16.508], [-5.318, 7.03, 16.524], [-2.49, 5.636, 16.51], [0.259, 4.228, 16.503], [-6.71, 4.187, 16.561], [-3.939, 2.778, 16.52], [-1.144, 1.41, 16.512], [-1.829, 10.46, 18.186], [0.948, 9.066, 18.192], [3.72, 7.677, 18.208], [-3.226, 7.663, 18.198], [-0.449, 6.288, 18.192], [2.332, 4.902, 18.201], [-4.61, 4.897, 18.206], [-1.844, 3.508, 18.176], [0.944, 2.114, 18.174], [-3.918, 9.759, 19.885], [-1.143, 8.373, 19.878], [1.638, 6.982, 19.875], [-5.319, 6.977, 19.877], [-2.533, 5.586, 19.886], [0.247, 4.195, 19.871], [-6.704, 4.203, 19.872], [-3.923, 2.808, 19.875], [-1.138, 1.424, 19.873], [2.347, 4.882, 21.505], [-3.222, 7.671, 21.527], [-0.459, 6.29, 21.502], [0.948, 2.11, 21.525], [-4.617, 4.891, 21.535], [-1.842, 3.499, 21.51], [3.742, 7.68, 21.505], [-1.828, 10.45, 21.521], [0.938, 9.082, 21.504], [-3.92, 9.762, 23.163], [-1.13, 8.371, 23.178], [1.637, 6.98, 23.107], [-5.318, 6.997, 23.161], [-2.508, 5.589, 23.175], [0.245, 4.212, 23.142], [-6.71, 4.176, 23.163], [-3.922, 2.781, 23.177], [-1.151, 1.41, 23.147]]}}], "notes_on_the_results": {"notes": ["in cells 1 and 2 the two interfaces together are rich in the semiconductor's anions, as the search could choose among a face's endings and add atoms; a real contact with fewer to draw on could have another barrier", "in all of its cells the two crystals have mixed, so the interface isn't abrupt: the barrier there is that of the mixed layer found, and not of the contact's own crystal and face, and the interface energy includes the heat of that reaction, as far as this thin cell and short search let it go", "the search could add or remove atoms at the chemical potentials given, as if from a reservoir, and the interface energy includes what that gained; had the two crystals been their only source, with pure elements left over, the same cells would give 0.04 J/m², or less if those elements reacted in turn"]}, "run_times": ["structure search with the learned potential PET-MAD, 3 runs (150 to 187 atoms): 640 to 864 s each on 16 vCPUs (AMD EPYC, Intel Xeon).", "r²SCAN relaxation in our DFT code, 2 runs (179 to 187 atoms): 758 to 1,002 s each on 16 vCPUs (Intel Xeon).", "r²SCAN single point in our DFT code (187 atoms): 1,210 s on 60 vCPUs (Intel Xeon).", "r²SCAN single point in our DFT code (179 atoms): 177 s on 60 vCPUs (AMD EPYC)."]}